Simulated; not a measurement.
{"formula": "HfZrBiP", "space_group": "P6_3mc", "property": "orbital make-up of the electronic states", "method": {"name": "r²SCAN, with Löwdin's projections of the states", "program": "our DFT code", "known_error": "In our tests on 61 crystals, our DFT code and VASP agreed within 0.05 eV on a centre and 1 point on a share nine times in ten, but another choice of orbitals often changes a share by 10 to 60% of itself, and typically moves a centre by 0.1 eV, or by 0.3 for an early metal's d and 0.7 for a metal's p."}, "notes": ["Our DFT code projects the states on free atoms' orbitals, made orthogonal by Löwdin's method, and our own script averages over energy, so counts and shares are approximate.", "A shell's centre is the mean energy of the middle 80% of its filled states, over all its element's atoms, and its marks are the means around their 10% and 90% points. Its count includes its share of the bonds, so a formally empty shell has one too.", "Energies are from the Fermi level, and states are counted down to −17 eV. A shell may have gaps between its marks, so its centre is a mean and needn't be a level. Weight in a distant band can pull a mark far out, and the centre too.", "Densities of states are of both spins, and are converged to about 5%, except beside narrow peaks and in dips. Those at the Fermi level are averaged over about 0.1 eV, so beside a steep edge they take in its tail.", "The rest of the states lies in shells that aren't named, such as most elements' outer s, or in no orbital, as between the atoms. Most metals' empty p shells aren't projected on, so their neighbours' counts and shares take in part of that weight.", "These states are calculated without spin–orbit coupling, which would split Bi 6p and Hf 5d."], "structure": {"cell": {"a": 3.852, "c": 13.464}, "sites": [["Hf", "2b", "1/3", "2/3", 0], ["Zr", "2b", "1/3", "2/3", 0.303], ["Bi", "2b", "1/3", "2/3", 0.6503], ["P", "2a", 0, 0, 0.4039]], "relaxed_in": "r²SCAN", "starting_structure": "a calculated one from the Open Quantum Materials Database"}, "values": {"filled_shells": {"Hf 5d": {"electrons_per_atom": 3.2, "centre_eV": -2.82, "lower_mark_eV": null, "upper_mark_eV": -0.5}, "Zr 4d": {"electrons_per_atom": 3.2, "centre_eV": -2.58, "lower_mark_eV": null, "upper_mark_eV": -0.5}, "Bi 6s": {"electrons_per_atom": 1.6, "centre_eV": -11.19, "lower_mark_eV": -12.1, "upper_mark_eV": -9.4}, "Bi 6p": {"electrons_per_atom": 3.6, "centre_eV": -2.79, "lower_mark_eV": -5.0, "upper_mark_eV": -0.9}, "P 3p": {"electrons_per_atom": 3.7, "centre_eV": -4.28, "lower_mark_eV": -5.7, "upper_mark_eV": -2.9}}, "states_at_the_fermi_level_per_eV_per_atom": 0.24, "mean_states_per_eV_per_atom_in_ranges_from_the_fermi_level": {"−1.5 to 0 eV": 0.5, "−0.3 to 0 eV": 0.3, "0 to 0.3 eV": 0.2, "0 to 1.5 eV": 0.38}, "shares_at_the_fermi_level_percent": {"Zr 4d": 47, "Hf 5d": 40, "Bi 6p": 5, "P 3p": 2, "Bi 6s": 1, "the rest": 5}, "states_at_the_fermi_level_per_eV_per_atom_of_its_element": {"Hf 5d": 0.39, "Zr 4d": 0.46, "Bi 6s": 0.007, "Bi 6p": 0.048, "P 3p": 0.02}}, "ground_state": {"method": "r²SCAN", "program": "our DFT code", "energy_above_hull_meV_per_atom": 0, "magnetic_order": "none"}, "notes_on_the_results": {"notes": ["Part of Hf 5d lies far down, among the s bands, which pull its lower mark down to −8.4 eV, so that isn't given as a value.", "Part of Zr 4d lies far down, among the s bands, which pull its lower mark down to −7.4 eV, so that isn't given as a value.", "Within 1.5 eV of the Fermi level the density of states, per eV and atom and averaged over about 0.1 eV, is highest (0.89) at −0.65 eV. It stays above half of that from −1.13 to −0.33 eV. Within 1.5 eV of the Fermi level it is lowest (0.19) at +0.15 eV."]}, "run_times": {"this_property": ["Our DFT code, r²SCAN single point with density of states (8 atoms, 363 k-points, 2,000-point k-mesh for the density of states): 61 s on 4 vCPUs (AMD EPYC)."]}}